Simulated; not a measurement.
{"formula": "HfO2", "space_group": "P4_2/nmc", "property": "surface energy and band edges", "of": {"face": "(1 0 0)", "termination": "half a plane of HfO2, with HfO2 at 1.79 Å beneath it as cut"}, "method": {"name": "r²SCAN on a slab, with HSE06 for the band edges that are marked so", "program": "dft", "known_error": "In our tests on ten faces, ionisation energies were on average 0.4 eV off in HSE06 and 0.8 in r²SCAN, and up to 1.1 and 1.7 too low (MgO), and seven faces' affinities 0.3 and 0.4 eV off on average, and up to 0.9 and 1.2; the surface energy is untested."}, "notes": ["The band edges are the crystal's own, and leave out the face's states in the gap.", "The cut leaves half of one plane on each side, and a face that ends in a whole plane can have very different values.", "The cut breaks 21.5 Hf–O (2.06 to 2.39 Å) bonds per nm², for the two new faces together.", "The slab is bare and stoichiometric. A learned potential (PET-OMat) chose its cut and starting positions, from which r²SCAN relaxed it, with its middle held. A reconstruction may have been missed.", "The values leave out spin–orbit coupling.", "The remaining notes are on the crystal's structure and ground state.", "The gap in r²SCAN is typically 20 to 30% too narrow, by our tests."], "structure": {"origin_choice": 2, "cell": {"a": 3.577, "c": 5.202}, "sites": [["Hf", "2a", 0.75, 0.25, 0.75], ["O", "4d", 0.25, 0.25, 0.0539]], "relaxed_in": "r²SCAN", "starting_structure": "a calculated one from the Materials Project", "slab": {"atoms": 72, "thickness_A": 21.5, "surface_cell": {"a": 3.58, "b": 10.4, "gamma": 90.0}}}, "values": {"surface_energy_J_per_m2": 1.48, "ionisation_energy_eV": 6.67, "electron_affinity_eV": 1.4, "ionisation_energy_hse06_eV": 7.3, "electron_affinity_hse06_eV": 0.93, "gap_at_face_eV": 4.92, "empty_surface_states_below_conduction_bottom_eV": 0.35, "tensile_surface_stress_averaged_over_directions_N_per_m": 4.5, "outer_atoms_move_out_from_slab_middle_A": {"Hf": -0.31, "O": {"least": -0.12, "greatest": -0.01}}}, "measured": ["Measured on HfO2 (phase not stated): electron affinity 2.7 eV.", "Measured on HfO2 (phase not stated): electron affinity 2.5 eV."], "ground_state": {"method": "r²SCAN", "program": "dft", "energy_above_hull_meV_per_atom": 48, "magnetic_order": "none"}, "notes_on_the_results": {"notes": ["Another cut of this face gives 1.47 J/m².", "The remaining notes are on the crystal's structure and ground state.", "The crystal lies 48 meV per atom above another structure of this formula, a measured one (COD 1528988) in space group P2_1/c."]}, "run_times": {"this_property": ["The learned potential PET-OMat, screening and relaxations of candidate slabs, 3 runs (at most 128 atoms): from 65 s (1 face) to 6.9 min (12 faces) on 16 vCPUs, summing to 9.8 min.", "r²SCAN relaxation in a fixed cell, 8 runs (cell with vacuum): from 24 s (24 atoms, 20 k-points, 5 steps) to 14 min (72 atoms, 10 k-points, 12 steps) on 16 vCPUs, summing to 41 min.", "r²SCAN single point, 11 runs: from 5 s (6 atoms, 180 k-points) to 2.3 min (60 atoms, 4 k-points, cell with vacuum) on 4 vCPUs, summing to 7.6 min.", "r²SCAN single point, 5 runs (cell with vacuum): from 13 s (24 atoms, 36 k-points) to 2.0 min (84 atoms, 12 k-points) on 16 vCPUs, summing to 4.9 min.", "r²SCAN single point with band energies, 4 runs (cell with vacuum): from 32 s (36 atoms, 24 k-points, bands at 37 k-points) to 7.5 min (72 atoms, 12 k-points, bands at 23 k-points) on 16 vCPUs (AMD EPYC), summing to 14 min.", "r²SCAN single point with band energies, 2 runs (6 atoms, bands at 1 k-point): 1 s (108 k-points) and 3 s (72 k-points) on 4 vCPUs.", "HSE06 single point with band energies (6 atoms, 72 k-points, bands at 3 k-points): 8 s on 16 vCPUs (AMD EPYC).", "HSE06 single point, 4 runs (cell with vacuum): from 78 s (24 atoms, 12 k-points) to 71 min (60 atoms, 4 k-points) on 16 vCPUs, summing to 2.0 h.", "Together these used 51 vCPU-hours.", "These runs were for 4 cuts of its faces together."]}}